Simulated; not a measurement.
{"formula": "BaPd3Al5", "space_group": "Cmcm", "property": "orbital make-up of the electronic states", "method": {"name": "r²SCAN, with Löwdin's projections of the states", "program": "our DFT code", "known_error": "In our tests on 61 crystals, our DFT code and VASP agreed within 0.05 eV on a centre and 1 point on a share nine times in ten, but another choice of orbitals often changes a share by 10 to 60% of itself, and typically moves a centre by 0.1 eV, or by 0.3 for an early metal's d and 0.7 for a metal's p."}, "notes": ["Our DFT code projects the states on free atoms' orbitals, made orthogonal by Löwdin's method, and our own script averages over energy, so counts and shares are approximate.", "A shell's centre is the mean energy of the middle 80% of its filled states, over all its element's atoms, and its marks are the means around their 10% and 90% points. Its count includes its share of the bonds, so a formally empty shell has one too.", "Energies are from the Fermi level, and states are counted down to −12 eV, or −17 for Ba 5p and Al 3p. A shell may have gaps between its marks, so its centre is a mean and needn't be a level. Weight in a distant band can pull a mark far out, and the centre too.", "Densities of states are of both spins, and are converged to about 5%, except beside narrow peaks and in dips. Those at the Fermi level are averaged over about 0.1 eV, so beside a steep edge they take in its tail.", "The rest of the states lies in shells that aren't named, such as most elements' outer s, or in no orbital, as between the atoms. Most metals' empty p shells aren't projected on, so their neighbours' counts and shares take in part of that weight.", "The empty d shell of Ba is projected on for the shares, and not for the counts.", "The d shell of Ba is wide enough to take in part of the neighbours' states, so its weight at the Fermi level can be too high.", "These states are calculated without spin–orbit coupling, which would split Ba 5p."], "values": {"filled_shells": {"Ba 5p": {"electrons_per_atom": 6.0, "centre_eV": -13.42, "lower_mark_eV": -13.6, "upper_mark_eV": -12.7}, "Pd 4d": {"electrons_per_atom": 9.4, "centre_eV": -3.87, "lower_mark_eV": -5.4, "upper_mark_eV": -2.5}, "Al 3p": {"electrons_per_atom": 2.2, "centre_eV": -3.3, "lower_mark_eV": -7.4, "upper_mark_eV": -0.5}}, "states_at_the_fermi_level_per_eV_per_atom": 0.41, "mean_states_per_eV_per_atom_in_ranges_from_the_fermi_level": {"−1.5 to 0 eV": 0.43, "−0.3 to 0 eV": 0.43, "0 to 0.3 eV": 0.38, "0 to 1.5 eV": 0.32}, "shares_at_the_fermi_level_percent": {"Al 3p": 53, "Pd 4d": 15, "Ba 5d": 15, "the rest": 17}, "states_at_the_fermi_level_per_eV_per_atom_of_its_element": {"Ba 5d": 0.55, "Pd 4d": 0.19, "Al 3p": 0.4}}, "structure": {"cell": {"a": 4.192, "b": 12.956, "c": 12.86}, "sites": [["Ba", "4c", 0, 0.1657, 0.25], ["Pd", "4c", 0, 0.8843, 0.25], ["Pd", "8f", 0, 0.391, 0.5352], ["Al", "4a", 0, 0, 0], ["Al", "8f", 0, 0.1993, 0.5594], ["Al", "8f", 0, 0.4427, 0.1488]], "relaxed_in": "r²SCAN", "starting_structure": "a calculated one from the Alexandria database"}, "ground_state": {"method": "r²SCAN", "program": "our DFT code", "energy_above_hull_meV_per_atom": 22, "magnetic_order": "none"}, "notes_on_the_results": {"notes": ["Within 1.5 eV of the Fermi level the density of states, per eV and atom and averaged over about 0.1 eV, is highest (0.49) at −0.55 eV. Within 1.5 eV of the Fermi level it is lowest (0.18) at the upper end of that range."]}, "run_times": {"this_property": ["Our DFT code, r²SCAN single point with density of states, 2 runs (18 atoms, 243 k-points, 1,445-point k-mesh for the density of states): 49 to 51 s each on 16 vCPUs (AMD EPYC).", "Of these, the runs added for the analysis of the shells (methods run: r²SCAN) used 13 vCPU-minutes.", "Of these, the runs added for the analysis of the Fermi level (methods run: r²SCAN) used 14 vCPU-minutes.", "A calculation may also rest on runs that weren't added for it."]}}